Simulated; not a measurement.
{"formula": "SrLaY2S4", "space_group": "P2/m", "property": "optical response and colour of a metal", "method": {"name": "r²SCAN", "program": "dft", "known_error": "In our tests on 21 metals, its reflectance near 633 nm missed the measured one by 4 percentage points in the median, but by 19 to 28 in copper, TiN and AuAl₂, and in an earlier test by 38 in VN."}, "notes": ["The spectrum is that of independent particles, without local fields or spin–orbit coupling. The free electrons' damping isn't calculated, but taken as 0.1 eV. The transitions between bands are smeared by 0.1 eV, and their lifetimes, which would smooth peaks and dips, are left out.", "A reflectance is a flat surface's at normal incidence, and the colour is that of its mirror reflection in daylight. They and ε are means over polarisations. The film is free-standing and has that mean ε, and the sunlight is AM1.5G. The sphere is far smaller than the wavelength, and a value for a range is a mean over photon energy. The dip is the lowest clear local minimum from 390 to 750 nm, and its place is only rough.", "r²SCAN misplaces the f levels of La, so the transitions from or to them are unreliable.", "The lowest plasmon is taken as the first energy at which ε₁ rises through zero with an ε₂ under 2, or under 5 if that zero is sharp. The strongest peak of energy loss can lie far higher."], "values": {"unscreened_plasma_energy_of_free_electrons_eV": 4.62, "least_unscreened_plasma_energy_over_polarisations_eV": 4.41, "polarisation_of_plasmon_and_onset": "none, as they are those of the mean ε", "lowest_plasmon_eV": 2.6, "interband_onset_eV": null, "width_of_clear_window_above_plasmon_eV": 0.0, "reflectance_percent": {"450 nm": 9, "550 nm": 41, "633 nm": 58, "650 nm": 62}, "permittivity_at_633_nm": {"ε1": -2.8, "ε2": 2.2}, "dip_in_reflectance": {"wavelength_nm": 410, "reflectance_percent": 3}, "interband_ε2": {"0.5 eV": 35, "0.75 eV": 12, "1 eV": 4.2, "1.25 eV": 2.1, "1.5 eV": 1.5, "2 eV": 1.9, "3 eV": 0.77, "5 eV": 3.6}, "plasmonic_quality_−ε1/ε2_at_633_nm": 1.3, "colour_CIELAB": {"L*": 70, "a*": 2, "b*": 51, "C*": 51}, "sunlight_absorbed_by_an_opaque_piece_percent": 37, "daylight_through_a_10_nm_film_percent": 80, "width_of_hyperbolic_range_eV": 0.0, "absorption_of_a_small_sphere_in_water_um2_per_um3": {"400 to 700 nm": 45, "700 to 1350 nm": 13}, "mean_interband_ε2_from_800_to_2500_nm": 7.8}, "structure": {"cell": {"a": 7.002, "b": 4.021, "c": 7.058, "beta": 109.11}, "sites": [["Sr", "1a", 0, 0, 0], ["La", "1e", 0.5, 0.5, 0], ["Y", "1f", 0, 0.5, 0.5], ["Y", "1g", 0.5, 0, 0.5], ["S", "2m", 0.2425, 0, 0.7297], ["S", "2n", 0.2565, 0.5, 0.2703]], "relaxed_in": "r²SCAN", "starting_structure": "a calculated one from the Alexandria database"}, "ground_state": {"method": "r²SCAN", "program": "dft", "energy_above_hull_meV_per_atom": 26, "magnetic_order": "none"}, "notes_on_the_results": {"notes": ["The free electrons' plasma energy is 4.62 eV (4.8 along b, 4.6 at 31° from c and 4.4 at 12° from a). With the transitions between bands, the lowest plasmon lies at 2.60 eV, where the mean ε₁ rises through zero and ε₂, with the free electrons' part, is 1.4.", "Up to 8 eV, the mean ε₂ of the transitions between bands has local peaks of 2.0 at 2.1 eV and 7.5 at 6.6 eV. It is already over 1 at 0.3 eV, the lowest energy that is looked at, so no onset is given. But it falls under 1 higher up. Counting only energies below 5 eV, it stays there longest from 2.80 eV, and that stretch ends at 3.91 eV. It is over 1 at the plasmon, so no clear window, in which it would stay under 1, opens there.", "At 633 nm, by axis, ε is −3.5 + 2.1i at 5° from c, −2.7 + 2.6i along b and −2.3 + 1.8i nearly perpendicular to the bc plane. Depending on the polarisation, the reflectance runs from 54 to 65%, a contrast of 12 points by the unrounded values.", "Between 0.5 and 5 eV, a small sphere of it in water absorbs with its most prominent peak at 1.85 eV, where its cross-section for each volume is 94 μm² per μm³ and ε is −3.4 + 1.6i for the polarisation that absorbs most. The sphere's plasmon needs ε₁ near −3.5 and a small ε₂.", "From 2.56 eV to 2.64 eV, ε₁ is negative for one polarisation and positive for another. But to count as hyperbolic it has to be larger in size than ε₂ in both, and no such range is 0.05 eV wide. Within that stretch it comes nearest at 2.60 eV, where ε is −0.16 + 1.5i along b and 0.16 + 1.5i perpendicular to the bc plane."]}, "run_times": {"this_property": ["r²SCAN single point with independent-particle optics (8 atoms, 324 k-points, 115 bands, k·p interpolation between the k-points): 2.2 min on 4 vCPUs (AMD EPYC)."]}}